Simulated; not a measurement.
{"formula": "SnV4O12", "space_group": "C2", "property": "point defect", "of": {"defect": "Sn vacancy"}, "method": {"name": "r²SCAN supercell at one k-point, searched from several starting structures in PBEsol, corrected for its size, and set against HSE06's band edges", "program": "VASP 6.6.1, with our DFT code for the band edges and the permittivity, and pydefect 0.10.1 for the correction"}, "notes": ["Charges from +2 to −4 were calculated, in a supercell of 68 atoms whose images lie 10.2 Å apart. There, at one mean-value k-point, away from Γ, VASP relaxed 40 defect structures with PBEsol, and then, with r²SCAN, the best at each charge that the defect held. A relaxation stops, often at its first step in the second functional, once it is predicted to gain under 4 meV more in the first or 8 meV in the second, and that gain is counted. One that runs out of steps may have up to 50 meV left. The size correction (after Kumagai and Oba) uses a static permittivity of 7.0 to 10.4 by axis.", "Only the nearest neighbours are listed, so longer bonds may be left out.", "The remaining notes are on the crystal's structure and ground state.", "In our tests on thirteen oxides of pentavalent V, the gap in r²SCAN was from 13% narrower than the measured one to 30% wider, and more often wider."], "caution": "Some of these results are doubtful; see the notes after them.", "structure": {"cell": {"a": 10.219, "b": 8.897, "c": 5.867, "beta": 110}, "sites": [["Sn", "2a", 0, -0.0071, 0], ["V", "4c", 0.1966, 0.3287, 0.9781], ["V", "4c", 0.209, 0.5084, 0.4951], ["O", "4c", 0.1163, -0.0001, 0.3557], ["O", "4c", 0.1297, 0.8295, 0.9466], ["O", "4c", 0.1349, 0.4262, 0.7041], ["O", "4c", 0.1332, 0.1519, 0.9425], ["O", "4c", 0.1496, 0.4215, 0.198], ["O", "4c", 0.1667, 0.6805, 0.4633]], "relaxed_in": "r²SCAN", "starting_structure": "a calculated one from the Materials Project"}, "values": {"stable_charges": null, "transition_levels": null, "formation_energy_with_fermi_level_at_valence_band_top_eV": null, "formation_energy_with_fermi_level_in_mid_gap_eV": null}, "ground_state": {"method": "r²SCAN", "program": "our DFT code", "energy_above_hull_meV_per_atom": 38, "magnetic_order": "none"}, "notes_on_the_results": {"notes": ["The band edges are HSE06's, by our DFT code, 4.2 eV apart. Aligned by the mean electrostatic potential, HSE06's valence-band top lies 0.74 eV below r²SCAN's, and its conduction-band bottom 0.49 eV above r²SCAN's, whose gap is 3.01 eV with the supercell's settings. These values leave out spin–orbit coupling, which hardly changes the ground state's gap. Unless it is said below, a deep level stays put while those edges move, so its depth changes by that edge's shift.", "The defect's levels aren't settled, since at a charge of +2 and 0 the whole cell rearranged.", "The study goes on without counting those runs of the defect, so none of the numbers below is settled. That leaves no calculated state at a charge of +2, though one there may be stable. It may lie far lower, so any formation energy below may be far too high, and any charge beyond those that were calculated is a guess. As the Fermi level rises through the gap, the defect's charge goes from +1 to 0, then −1, then −2, then −3, then −4. (+1/0) lies 1.65 eV above the valence-band top and 2.59 eV below the conduction-band bottom. (0/−1) lies 1.90 eV above the valence-band top and 2.34 eV below the conduction-band bottom. (−1/−2) lies 3.05 eV above the valence-band top and 1.19 eV below the conduction-band bottom. (−2/−3) isn't settled: it comes out 3.06 eV above the valence-band top and 1.18 eV below the conduction-band bottom, but would move towards the trapped hole's level by as much as that one is too deep. The crossing (−2/−4) doesn't depend on that, and lies 3.20 eV above the valence-band top. (−3/−4) lies 3.34 eV above the valence-band top and 0.90 eV below the conduction-band bottom: its hole traps itself on a pair of O that were 2.62 Å apart. That comes from the closed shell's own orbital, counted from the band edge, which avoids the self-interaction that spreads such a carrier. This level moves with that edge, so HSE06's shift is no part of its depth.", "At a charge of −4, its 6 nearest O (at first 2.02 to 2.07 Å away) move by 0.1 to 0.4 Å outwards. At a charge of −2, one O atom nearby moves 1.9 Å towards the site, and then has 1 V at 1.60 Å, while one other O atom moves 1.4 Å, and two O have formed a bond of 1.42 Å. At a charge of −1, with one unpaired electron and 90% of the atoms' spin on two O, one O atom nearby moves 2.3 Å, and then has 1 O at 1.33 Å, while one other O atom moves 2.2 Å towards the site. At a charge of 0, one O atom nearby moves 2.7 Å, into the empty site, and then has 1 O at 1.47 Å, while 2 other O atoms move 1.6 to 2.1 Å towards the site, and 3 atoms have between them formed 2 O–O bonds of 1.44 to 1.47 Å. At a charge of +1, with one unpaired electron and 83% of the atoms' spin on two O, one O atom nearby moves 2.2 Å towards the site, and then has 1 V at 1.59 Å, while 3 other O atoms move 1.4 to 1.7 Å, and 4 atoms have between them formed 2 O–O bonds of 1.33 to 1.41 Å. At a charge of −3 the defect has the trapped hole. It is shared by two O, which close from 2.62 to 2.40 Å and hold 52% and 39% of its orbital.", "Formation energy, not settled: 5.42 eV with the Fermi level in mid-gap (3.99 eV at the valence-band top and 0.03 eV at the conduction-band bottom), under the conditions of growth that favour the defect most, with a chemical potential, counted from the element at 0 K, of −3.41 eV for Sn, in equilibrium with O₂ gas at 1000 K and 1 bar, solid SnV₂O₇ from the Materials Project and solid V₂O₅ from our own calculations. Under the conditions that favour it least, it costs 0.61 eV more. These energies put the crystal 38 meV per atom above its competing phases of other formulas, so it is taken as level with them, which narrows the chemical potentials' range or fixes them.", "At a charge of 0 the defect can capture an electron from the conduction-band bottom, which frees 2.34 eV. Its luminescence isn't settled, since with the atoms held the charge of −1 didn't stay on the defect, so these numbers are only for information. The atoms then rearrange, by 22.4 amu^½ Å in mass-weighted distance, and give 1.82 eV to phonons, so the emission peaks at 0.53 eV. Of that relaxation, 0.15 eV is the correction for the cell's size, mostly for the ions' polarisation beyond it. The motion and its forces are only those within the cell. An atom moves by 1.5 Å or more, so that distance is too long if a like site lies nearer. By the forces that set off that motion, the phonons' mean energy is 29 meV, and so the Huang–Rhys factor is 62. That makes the band 0.54 eV wide at half its height in the cold, and 0.76 eV at 300 K. The two states' parabolas cross 0.04 eV up, which is the classical barrier to capture without light. Any error in HSE06's gap passes into these energies.", "At a charge of +2, 0 and −2 at least one starting structure didn't settle, or rearranged the whole cell, and is left out. At a charge of −2 or above, the vacancy's holes can bond the anions around it in many ways. So further starting structures brought those anions together, or moved one towards the empty site. The most promising new structures, if any, were also relaxed in r²SCAN, and count where it finds them clearly lower. A still lower one isn't ruled out.", "These further numbers aren't settled. States at a charge of +2 and 0 aren't counted, since the whole cell rearranged. If they are counted, then by r²SCAN's own states, at +2, +1, 0, −1, −2, −3 and −4, without the trapped one, (+2/0) lies 1.76 eV above the valence-band top, and the uncounted state at a charge of 0 misses being stable by 0.05 eV."], "on_the_method": {"known_error": "This sort of defect wasn't checked systematically, but donors' levels deeper than 0.1 eV were 0.4 eV from measured ones on average, and anion vacancies' 0.6 eV; formation energies were 0.5 eV off for Schottky and Frenkel pairs, nearly all in halides, and a like calculation of neutral oxygen vacancies was 0.8 eV off."}}, "run_times": {"this_property": ["Our DFT code, r²SCAN single point (17 atoms, 36 k-points): 12 s on 4 vCPUs (AMD EPYC).", "Our DFT code, HSE06 single point with band energies (17 atoms, 30 k-points, bands at 6 k-points): 2.2 min on 16 vCPUs (AMD EPYC).", "Our DFT code, r²SCAN single point with band energies (17 atoms, 75 k-points, bands at 4 k-points): 19 s on 4 vCPUs (AMD EPYC).", "Our DFT code, r²SCAN DFPT Γ-point phonons, permittivity and Born charges with their ground state (17 atoms, 36 k-points, further k-points of its own for the field's response): 48 s on 16 vCPUs (AMD EPYC).", "pydefect, finite-size charge corrections, 46 runs: 2 to 9 s each on 4 vCPUs, summing to 2.5 min.", "Its runs, timed or not, include those on the perfect crystal, and any on an element, but not those behind its hull of competing phases."]}}